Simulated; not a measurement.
{"series": "Guests in Ti₂AlC, on the Al site", "what_changes": "the guest", "about": "These values are gathered from the members' own records, and the series may have further members that aren't given here. A pair of members is compared in the methods that have both. The methods disagree on it if two put it in opposite orders, each by more than any stated margin, and it's otherwise too close to tell if one is within that margin. Signs are counted likewise. A percentage is null where the mean size is within the margin. Agreement between methods doesn't show that they're right.", "quantities": [{"quantity": "the solution energy from the guest's element, with the replaced atom going to its own pure element, in eV", "methods_and_checks": ["Calculated in the DFT code at 0 K, at r²SCAN's structures, which began from a learned potential's search. The other methods are single points. These solution energies haven't been checked against measurements."], "members": [{"member": "Li", "note": "Its own record lists a doubt.", "r²SCAN": 1.77, "PBEsol": 1.82, "RPBE": 1.68, "optB86b-vdW": 1.82}, {"member": "Be", "r²SCAN": 1.63, "PBEsol": 1.63, "RPBE": 1.54, "optB86b-vdW": 1.6}, {"member": "Na", "note": "Its own record lists a doubt.", "r²SCAN": 2.82, "PBEsol": 2.85, "RPBE": 2.77, "optB86b-vdW": 2.81}, {"member": "Mg", "r²SCAN": 1.23, "PBEsol": 1.23, "RPBE": 1.16, "optB86b-vdW": 1.24}, {"member": "Si", "r²SCAN": -0.25, "PBEsol": -0.5, "RPBE": -0.27, "optB86b-vdW": -0.38}, {"member": "K", "r²SCAN": 4.39, "PBEsol": 4.13, "RPBE": 4.38, "optB86b-vdW": 4.05}, {"member": "Ca", "r²SCAN": 2.37, "PBEsol": 2.18, "RPBE": 2.34, "optB86b-vdW": 2.15}, {"member": "Sc", "r²SCAN": 1.14, "PBEsol": 1.11, "RPBE": 1.14, "optB86b-vdW": 1.12}, {"member": "V", "r²SCAN": 1.75, "PBEsol": 2.16, "RPBE": 1.9, "optB86b-vdW": 2.1}, {"member": "Cr", "r²SCAN": 1.91, "PBEsol": 2.47, "RPBE": 2.03, "optB86b-vdW": 2.35}, {"member": "Fe", "r²SCAN": 1.95, "PBEsol": 2.16, "RPBE": 1.87, "optB86b-vdW": 2.08}, {"member": "Co", "r²SCAN": 1.88, "PBEsol": 2.08, "RPBE": 1.83, "optB86b-vdW": 2.0}, {"member": "Ni", "r²SCAN": 1.62, "PBEsol": 1.54, "RPBE": 1.35, "optB86b-vdW": 1.47}, {"member": "Cu", "r²SCAN": 1.52, "PBEsol": 1.5, "RPBE": 1.33, "optB86b-vdW": 1.45}, {"member": "Zn", "r²SCAN": 0.72, "PBEsol": 0.72, "RPBE": 0.66, "optB86b-vdW": 0.7}, {"member": "Ga", "r²SCAN": -0.19, "PBEsol": -0.25, "RPBE": -0.17, "optB86b-vdW": -0.21}, {"member": "Ge", "r²SCAN": -0.48, "PBEsol": -0.69, "RPBE": -0.47, "optB86b-vdW": -0.62}, {"member": "Y", "r²SCAN": 1.64, "PBEsol": 1.42, "RPBE": 1.58, "optB86b-vdW": 1.45}, {"member": "Zr", "r²SCAN": 1.32, "PBEsol": 1.22, "RPBE": 1.29, "optB86b-vdW": 1.25}, {"member": "Nb", "r²SCAN": 1.76, "PBEsol": 1.77, "RPBE": 1.74, "optB86b-vdW": 1.74}, {"member": "Mo", "r²SCAN": 2.11, "PBEsol": 2.12, "RPBE": 2.05, "optB86b-vdW": 2.05}, {"member": "Ru", "r²SCAN": 1.34, "PBEsol": 1.49, "RPBE": 1.33, "optB86b-vdW": 1.39}, {"member": "Rh", "r²SCAN": 0.61, "PBEsol": 0.71, "RPBE": 0.57, "optB86b-vdW": 0.65}, {"member": "Pd", "r²SCAN": 0.56, "PBEsol": 0.51, "RPBE": 0.44, "optB86b-vdW": 0.5}, {"member": "Ag", "r²SCAN": 1.41, "PBEsol": 1.26, "RPBE": 1.27, "optB86b-vdW": 1.29}, {"member": "Cd", "r²SCAN": 0.91, "PBEsol": 0.83, "RPBE": 0.93, "optB86b-vdW": 0.88}, {"member": "In", "r²SCAN": 0.07, "PBEsol": 0.06, "RPBE": 0.25, "optB86b-vdW": 0.16}, {"member": "Sn", "r²SCAN": -0.57, "PBEsol": -0.63, "RPBE": -0.44}, {"member": "Sb", "r²SCAN": -0.8, "PBEsol": -0.97, "RPBE": -0.68, "optB86b-vdW": -0.84}, {"member": "La", "r²SCAN": 2.02, "PBEsol": 1.79, "RPBE": 1.99, "optB86b-vdW": 1.84}, {"member": "Hf", "r²SCAN": 1.36, "PBEsol": 1.29, "RPBE": 1.34, "optB86b-vdW": 1.32}, {"member": "W", "r²SCAN": 2.51, "PBEsol": 2.48, "RPBE": 2.43, "optB86b-vdW": 2.41}, {"member": "Re", "r²SCAN": 2.01, "PBEsol": 2.1, "RPBE": 2.02, "optB86b-vdW": 2.0}, {"member": "Ir", "r²SCAN": 0.45, "PBEsol": 0.62, "RPBE": 0.49, "optB86b-vdW": 0.52}, {"member": "Pt", "r²SCAN": -0.23, "PBEsol": -0.13, "RPBE": -0.21, "optB86b-vdW": -0.17}, {"member": "Au", "r²SCAN": 0.35, "PBEsol": 0.28, "RPBE": 0.3, "optB86b-vdW": 0.3}, {"member": "Bi", "r²SCAN": -0.1, "PBEsol": -0.33, "RPBE": 0.0, "optB86b-vdW": -0.2}]}, {"quantity": "the migration barrier of the guest and a vacancy as a pair, along the easiest direction, in eV", "methods_and_checks": ["Calculated in the DFT code at 0 K, at r²SCAN's structures, which began from a learned potential's search. The other methods are single points. In compounds, activation energies were on average 51% off the measured ones, and 9 of 10 were too high. That misses our mark for the values."], "members": [{"member": "Li", "note": "Its own record lists a doubt.", "r²SCAN": 0.79, "PBEsol": 0.82, "RPBE": 0.75, "optB86b-vdW": 0.75}, {"member": "Be", "r²SCAN": 0.88, "PBEsol": 0.89, "RPBE": 0.83, "optB86b-vdW": 0.82}, {"member": "Na", "note": "Its own record lists a doubt.", "r²SCAN": 0.85, "PBEsol": 0.83, "RPBE": 0.77, "optB86b-vdW": 0.77}, {"member": "Mg", "r²SCAN": 0.88, "PBEsol": 0.84, "RPBE": 0.8, "optB86b-vdW": 0.8}, {"member": "Al (the host's own)", "r²SCAN": 0.87, "PBEsol": 0.85, "RPBE": 0.8, "optB86b-vdW": 0.8}, {"member": "Si", "r²SCAN": 0.93, "PBEsol": 0.9, "RPBE": 0.86, "optB86b-vdW": 0.85}, {"member": "K", "note": "Its own record lists a doubt.", "r²SCAN": 0.85, "RPBE": 0.74, "optB86b-vdW": 0.73}, {"member": "Ca", "note": "Its own record lists a doubt.", "r²SCAN": 0.86, "PBEsol": 0.82, "RPBE": 0.77, "optB86b-vdW": 0.79}, {"member": "Sc", "note": "Its own record lists a doubt.", "r²SCAN": 1.0, "PBEsol": 0.99, "RPBE": 0.96, "optB86b-vdW": 0.96}, {"member": "V", "note": "A host atom's hop limits the path, and atoms can take wrong sites well under its top. Cycles with two host atoms on wrong sites weren't tried, so the barrier is an upper bound. Its own record lists a doubt.", "r²SCAN": 0.92, "PBEsol": 1.36, "RPBE": 1.08, "optB86b-vdW": 1.22}, {"member": "Cr", "r²SCAN": 0.8, "PBEsol": 0.83, "RPBE": 0.77, "optB86b-vdW": 0.79}, {"member": "Fe", "r²SCAN": 0.83, "PBEsol": 0.89, "RPBE": 0.8, "optB86b-vdW": 0.82}, {"member": "Co", "note": "Its own record lists a doubt.", "r²SCAN": 0.93, "PBEsol": 0.93, "RPBE": 0.85, "optB86b-vdW": 0.85}, {"member": "Ni", "note": "Its own record lists a doubt.", "r²SCAN": 0.94, "PBEsol": 0.92, "RPBE": 0.84, "optB86b-vdW": 0.84}, {"member": "Cu", "r²SCAN": 0.93, "PBEsol": 0.93, "RPBE": 0.86, "optB86b-vdW": 0.85}, {"member": "Zn", "r²SCAN": 0.88, "PBEsol": 0.88, "RPBE": 0.82, "optB86b-vdW": 0.82}, {"member": "Ga", "r²SCAN": 0.89, "PBEsol": 0.87, "RPBE": 0.82}, {"member": "Ge", "r²SCAN": 0.93, "PBEsol": 0.91, "RPBE": 0.86, "optB86b-vdW": 0.85}, {"member": "Y", "r²SCAN": 0.79, "PBEsol": 0.84}, {"member": "Zr", "note": "A host atom's hop limits the path, and atoms can take wrong sites well under its top. Cycles with two host atoms on wrong sites weren't tried, so the barrier is an upper bound. Its own record lists a doubt.", "r²SCAN": 0.88, "PBEsol": 0.89, "RPBE": 0.86, "optB86b-vdW": 0.85}, {"member": "Nb", "note": "A host atom's hop limits the path, and atoms can take wrong sites well under its top. Cycles with two host atoms on wrong sites weren't tried, so the barrier is an upper bound. Its own record lists a doubt.", "r²SCAN": 0.72, "PBEsol": 0.65, "RPBE": 0.65, "optB86b-vdW": 0.62}, {"member": "Mo", "note": "A host atom's hop limits the path, and atoms can take wrong sites well under its top. Cycles with two host atoms on wrong sites weren't tried, so the barrier is an upper bound. Its own record lists a doubt.", "r²SCAN": 0.93, "PBEsol": 0.87, "optB86b-vdW": 0.82}, {"member": "Ru", "note": "Its own record lists a doubt.", "r²SCAN": 0.87, "PBEsol": 0.9, "RPBE": 0.84, "optB86b-vdW": 0.83}, {"member": "Rh", "r²SCAN": 0.92, "PBEsol": 0.93, "RPBE": 0.83, "optB86b-vdW": 0.84}, {"member": "Pd", "r²SCAN": 0.89, "PBEsol": 0.91, "RPBE": 0.85, "optB86b-vdW": 0.86}, {"member": "Ag", "r²SCAN": 0.88, "PBEsol": 0.89, "RPBE": 0.83, "optB86b-vdW": 0.83}, {"member": "Cd", "r²SCAN": 0.85, "PBEsol": 0.84, "RPBE": 0.8, "optB86b-vdW": 0.79}, {"member": "In", "r²SCAN": 0.87, "PBEsol": 0.85, "optB86b-vdW": 0.8}, {"member": "Sn", "r²SCAN": 0.89, "PBEsol": 0.87, "RPBE": 0.82, "optB86b-vdW": 0.82}, {"member": "Sb", "r²SCAN": 0.93, "PBEsol": 0.9, "RPBE": 0.85, "optB86b-vdW": 0.84}, {"member": "La", "r²SCAN": 0.65, "PBEsol": 0.66, "RPBE": 0.61, "optB86b-vdW": 0.62}, {"member": "Hf", "note": "A host atom's hop limits the path, and atoms can take wrong sites well under its top. Cycles with two host atoms on wrong sites weren't tried, so the barrier is an upper bound. Its own record lists a doubt.", "r²SCAN": 1.04, "PBEsol": 1.0, "RPBE": 0.96, "optB86b-vdW": 0.96}, {"member": "W", "note": "Its own record lists a doubt.", "r²SCAN": 1.33, "PBEsol": 1.38, "RPBE": 1.29, "optB86b-vdW": 1.2}, {"member": "Re", "r²SCAN": 0.86, "PBEsol": 0.79, "RPBE": 0.75, "optB86b-vdW": 0.72}, {"member": "Ir", "r²SCAN": 0.96, "PBEsol": 0.97, "RPBE": 0.9, "optB86b-vdW": 0.89}, {"member": "Pt", "r²SCAN": 0.91, "PBEsol": 0.92, "RPBE": 0.86, "optB86b-vdW": 0.87}, {"member": "Au", "r²SCAN": 0.95, "PBEsol": 0.94, "RPBE": 0.88, "optB86b-vdW": 0.88}, {"member": "Bi", "r²SCAN": 0.91, "PBEsol": 0.88, "RPBE": 0.83, "optB86b-vdW": 0.82}]}, {"quantity": "the activation energy at a fixed concentration of vacancies, in eV", "methods_and_checks": ["Calculated in the DFT code at 0 K, at r²SCAN's structures, which began from a learned potential's search. The other methods are single points. In compounds, activation energies were on average 51% off the measured ones, and 9 of 10 were too high. That misses our mark for the values."]}, {"quantity": "the binding energy of the lowest pair of the guest and a vacancy, positive where they attract, in eV", "methods_and_checks": ["Calculated in the DFT code at 0 K, at r²SCAN's structures, which began from a learned potential's search. The other methods are single points. In compounds, activation energies were on average 51% off the measured ones, and 9 of 10 were too high. That misses our mark for the values."], "members": [{"member": "Li", "note": "Its own record lists a doubt.", "r²SCAN": -0.01, "PBEsol": 0.03, "RPBE": -0.01, "optB86b-vdW": -0.01}, {"member": "Be", "r²SCAN": 0.05, "PBEsol": 0.05, "RPBE": 0.05, "optB86b-vdW": 0.03}, {"member": "Na", "note": "Its own record lists a doubt.", "r²SCAN": 0.1, "PBEsol": 0.11, "RPBE": 0.07, "optB86b-vdW": 0.05}, {"member": "Mg", "r²SCAN": 0.01, "PBEsol": 0.02, "RPBE": 0.02, "optB86b-vdW": 0.02}, {"member": "Si", "r²SCAN": 0.13, "PBEsol": 0.09, "RPBE": 0.1, "optB86b-vdW": 0.1}, {"member": "K", "note": "Its own record lists a doubt.", "r²SCAN": 0.36, "PBEsol": 0.3, "RPBE": 0.27, "optB86b-vdW": 0.24}, {"member": "Ca", "note": "Its own record lists a doubt.", "r²SCAN": 0.02, "PBEsol": 0.01, "RPBE": 0.0, "optB86b-vdW": 0.0}, {"member": "Sc", "note": "Its own record lists a doubt.", "r²SCAN": 0.0, "PBEsol": 0.01, "RPBE": 0.01, "optB86b-vdW": 0.0}, {"member": "V", "note": "A host atom's hop limits the path, and atoms can take wrong sites well under its top. Cycles with two host atoms on wrong sites weren't tried, so the barrier is an upper bound. Its own record lists a doubt.", "r²SCAN": 0.07, "PBEsol": 0.49, "RPBE": 0.27, "optB86b-vdW": 0.4}, {"member": "Cr", "r²SCAN": 0.05, "PBEsol": 0.07, "RPBE": 0.05, "optB86b-vdW": 0.06}, {"member": "Fe", "r²SCAN": 0.1, "PBEsol": 0.15, "RPBE": 0.12, "optB86b-vdW": 0.13}, {"member": "Co", "note": "Its own record lists a doubt.", "r²SCAN": 0.2, "PBEsol": 0.35, "RPBE": 0.24, "optB86b-vdW": 0.28}, {"member": "Ni", "note": "Its own record lists a doubt.", "r²SCAN": 0.22, "PBEsol": 0.23, "RPBE": 0.17, "optB86b-vdW": 0.18}, {"member": "Cu", "r²SCAN": 0.12, "PBEsol": 0.14, "RPBE": 0.12, "optB86b-vdW": 0.11}, {"member": "Zn", "r²SCAN": 0.07, "PBEsol": 0.08, "RPBE": 0.07, "optB86b-vdW": 0.06}, {"member": "Ga", "r²SCAN": 0.08, "PBEsol": 0.06, "RPBE": 0.07, "optB86b-vdW": 0.06}, {"member": "Ge", "r²SCAN": 0.17, "PBEsol": 0.13, "RPBE": 0.13, "optB86b-vdW": 0.13}, {"member": "Y", "r²SCAN": -0.02, "PBEsol": -0.02, "RPBE": -0.02, "optB86b-vdW": -0.02}, {"member": "Zr", "note": "A host atom's hop limits the path, and atoms can take wrong sites well under its top. Cycles with two host atoms on wrong sites weren't tried, so the barrier is an upper bound. Its own record lists a doubt.", "r²SCAN": 0.01, "PBEsol": 0.02, "RPBE": 0.02, "optB86b-vdW": 0.03}, {"member": "Nb", "note": "A host atom's hop limits the path, and atoms can take wrong sites well under its top. Cycles with two host atoms on wrong sites weren't tried, so the barrier is an upper bound. Its own record lists a doubt.", "r²SCAN": 0.07, "PBEsol": 0.08, "RPBE": 0.07, "optB86b-vdW": 0.07}, {"member": "Mo", "note": "A host atom's hop limits the path, and atoms can take wrong sites well under its top. Cycles with two host atoms on wrong sites weren't tried, so the barrier is an upper bound. Its own record lists a doubt.", "r²SCAN": 0.14, "PBEsol": 0.13, "RPBE": 0.11, "optB86b-vdW": 0.11}, {"member": "Ru", "note": "Its own record lists a doubt.", "r²SCAN": 0.28, "PBEsol": 0.33, "RPBE": 0.3, "optB86b-vdW": 0.28}, {"member": "Rh", "r²SCAN": 0.27, "PBEsol": 0.28, "RPBE": 0.23, "optB86b-vdW": 0.23}, {"member": "Pd", "r²SCAN": 0.17, "PBEsol": 0.18, "RPBE": 0.16, "optB86b-vdW": 0.15}, {"member": "Ag", "r²SCAN": 0.14, "PBEsol": 0.15, "RPBE": 0.14, "optB86b-vdW": 0.13}, {"member": "Cd", "r²SCAN": 0.12, "PBEsol": 0.12, "RPBE": 0.12, "optB86b-vdW": 0.11}, {"member": "In", "r²SCAN": 0.11, "PBEsol": 0.11, "RPBE": 0.11, "optB86b-vdW": 0.1}, {"member": "Sn", "r²SCAN": 0.17, "PBEsol": 0.13, "RPBE": 0.13, "optB86b-vdW": 0.13}, {"member": "Sb", "r²SCAN": 0.28, "PBEsol": 0.21, "RPBE": 0.21, "optB86b-vdW": 0.21}, {"member": "La", "r²SCAN": 0.38, "PBEsol": 0.32, "RPBE": 0.29, "optB86b-vdW": 0.3}, {"member": "Hf", "note": "A host atom's hop limits the path, and atoms can take wrong sites well under its top. Cycles with two host atoms on wrong sites weren't tried, so the barrier is an upper bound. Its own record lists a doubt.", "r²SCAN": 0.01, "PBEsol": 0.02, "RPBE": 0.02, "optB86b-vdW": 0.03}, {"member": "W", "note": "Its own record lists a doubt.", "PBEsol": 0.63, "RPBE": 0.58, "optB86b-vdW": 0.49}, {"member": "Re", "r²SCAN": 0.21, "PBEsol": 0.2, "RPBE": 0.19, "optB86b-vdW": 0.18}, {"member": "Ir", "r²SCAN": 0.35, "PBEsol": 0.36, "RPBE": 0.33, "optB86b-vdW": 0.31}, {"member": "Pt", "r²SCAN": 0.25, "PBEsol": 0.23, "RPBE": 0.22, "optB86b-vdW": 0.21}, {"member": "Au", "r²SCAN": 0.23, "PBEsol": 0.21, "RPBE": 0.21, "optB86b-vdW": 0.2}, {"member": "Bi", "r²SCAN": 0.32, "PBEsol": 0.24, "RPBE": 0.25, "optB86b-vdW": 0.24}]}]}